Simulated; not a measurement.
{"formula": "RbVBr3", "space_group": "P6_3cm", "property": "magnetocrystalline anisotropy and orbital moments", "method": {"name": "r²SCAN with spin–orbit coupling, in the projected form, by second variation, without the spins' canting", "program": "dft", "known_error": "On insulators with first-row d³ or high-spin d⁵ ions in our tests, it missed the measured anisotropy by up to 0.35 meV per magnetic atom. On eight of those in the DFT code, second variation missed by up to 0.13 meV, which was half of that crystal's measured value, and gave the wrong sign for one with a tiny anisotropy. r²SCAN has no unique form for spins that can tilt. On 60 random magnets with small cells, in the DFT code but with older PAW data and coarser k-meshes, the spin–orbit part in its multicollinear form, which we trust less, differed from the projected form's by a median of 21%, and had the other sign for 6."}, "notes": ["These values belong to the calculated collinear order, which may well not be the real one, and another order would have others.", "In the calculated order, spins are opposed in all of the V1–V1 pairs at 3.14 Å and in all of the V2–V2 pairs at 3.14 Å. An element's sites are numbered as they come in the structure. The real crystal's pattern can be another.", "The anisotropy is for 0 K, and includes the dipolar energy. We haven't tested the orbital moments against measurements.", "The remaining notes are on the crystal's structure and ground state.", "In our tests on five chlorides and bromides, the gap in r²SCAN with a U was up to 1.5 eV too narrow.", "r²SCAN+U+rVV10 can choose the wrong magnetic order, or give one to a crystal that really has none."], "caution": "Some of these results are doubtful; see the notes after them.", "structure": {"cell": {"a": 12.774, "c": 6.287}, "sites": [["Rb", "6c", 0.3342, 0, 0], ["V", "2a", 0, 0, 0.2056], ["V", "4b", "1/3", "2/3", 0.2742], ["Br", "6c", 0.1656, 0, 0.455], ["Br", "12d", 0.1679, 0.5008, 0.5245]], "relaxed_in": "r²SCAN+U+rVV10 (U = 1 eV on V)", "starting_structure": "a measured one from the Crystallography Open Database"}, "values": {"anisotropy_constant_MJ_per_m3": -0.091, "anisotropy_energy_meV_per_magnetic_atom": -0.084, "easy_plane_at_right_angles_to": "c", "direction_is_clear_of_the_known_error": false, "orbital_moments_μB": {"spins along c": {"V1": -0.005, "V2": -0.005}, "spins along a": {"V1": -0.003, "V2": -0.003}}}, "measured": ["The measured direction of the moments is in the basal plane (quoted by Collins and Petrenko, arXiv:cond-mat/9706153, 1997).", "A measured direction is that of the real order, which may not be the calculated one, and can change with temperature."], "ground_state": {"method": "r²SCAN+U+rVV10", "program": "dft", "energy_above_hull_meV_per_atom": 0, "magnetic_order": "antiferromagnetic"}, "notes_on_the_results": {"notes": ["Spin–orbit coupling is added to the collinear state by second variation. In r²SCAN the spin moments within atomic spheres are V1 ±2.50, V2 ±2.50 μB. This calculation leaves out the U, so its moments and gap differ from the ground state's. Without spin–orbit coupling, and on a rough k-mesh, the gap is about 2.5 eV.", "The spins come out lying in the plane at right angles to c. Along c they cost 0.084 meV per magnetic atom more, so K = −0.091 MJ/m³. In our tests on insulators semilocal functionals have missed by as much as this K, so which direction is easiest is in some doubt.", "In meV per magnetic atom, the energy along a less that along c is made of −0.048 from spin–orbit coupling in second variation and −0.036 from the dipolar fields between the atoms (without a sample's shape). Half the change in each element's spin–orbit energy is Rb +0.000, V −0.006, Br −0.041. That splits what two elements cause together equally between them, and would add up to the first part if second order were exact.", "Orbital moments are means over a site's atoms, projected on orthogonalised (Löwdin) atomic orbitals, in second variation, and positive where parallel to the atom's spin.", "The dipolar part is summed over the spin density of the run without spin–orbit coupling. It leaves out each atom's field on itself, taking an atom to be all the points that lie nearest to it. With touching spheres as the atoms, it would be −0.038 meV per magnetic atom, in place of −0.036.", "In its projected form, r²SCAN sees the spin density only along the direction that is being tested, so a tilt of the spins away from that direction has no exchange field. Symmetry lets the spins cant when they lie along some of these directions. The projected form leaves out the energy of that canting, which can exceed the whole anisotropy, and reverse its sign. Second variation in the multicollinear form, which includes canting but can also give an ion a false anisotropy, above all one of spin ½, would make the whole energy along a less that along c −0.084 meV per magnetic atom, in place of −0.084.", "The finest k-mesh has 128 points, with a smearing of 0.05 eV. The directions are compared by their free energies at that smearing. The PAW data and the cutoff, of 429 eV, are the defaults of the DFT code."]}, "run_times": {"this_property": ["r²SCAN single point (30 atoms, 16 k-points, spin-polarised): 19 s on 8 vCPUs (Intel Xeon).", "NumPy and SciPy, dipolar sum over the spin density: 26 s on 8 vCPUs (Intel Xeon).", "r²SCAN single point with force-theorem magnetic anisotropy, continued from the converged state, 3 runs (30 atoms, 16 k-points, spin-polarised): from 53 s to 3.5 min (128-point k-mesh for the non-self-consistent bands) on 8 vCPUs (Intel Xeon), summing to 6.9 min.", "Together these used 61 vCPU-minutes."]}}